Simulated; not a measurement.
{"formula": "C6H15BrN3NaO3", "space_group": "P31c", "property": "Bader charges", "method": {"name": "r²SCAN+rVV10, with Bader's analysis of the density", "program": "our DFT code", "known_error": "In our tests on over 100 crystals, our DFT code's and VASP's mean charges of an element differed by 0.01 e in the median, and by about 0.3 e at most, in perchlorates, where our DFT code's match a calculation with all the electrons."}, "notes": ["Sites are numbered by element in the order of the structure's list, and are given only where an element's atoms differ by 0.05 e or more.", "A Bader charge is not an oxidation state: in a salt it's usually smaller, and in an alloy it also counts how the atoms share the space.", "Our own script averages the atoms' charges, and gives any maximum of the density on a bond between two like atoms of a non-metal or metalloid to those atoms.", "The remaining notes are on the crystal's structure and ground state.", "The gap in r²SCAN+rVV10 is typically 20 to 30% too narrow, by our tests."], "structure": {"cell": {"a": 7.984, "c": 8.732}, "sites": [["Na", "2b", "1/3", "2/3", -0.0035], ["C", "6c", 0.1402, 0.4986, 0.4018], ["C", "6c", 0.1619, 0.6909, 0.3509], ["O", "6c", 0.1317, 0.6867, 0.1893], ["N", "6c", 0.0505, 0.3904, 0.8583], ["H", "6c", 0.0565, 0.2695, 0.886], ["H", "6c", 0.0601, 0.4, 0.7422], ["H", "6c", 0.0493, 0.708, 0.4087], ["H", "6c", 0.0913, 0.781, 0.166], ["H", "6c", 0.1461, 0.5043, 0.5274], ["Br", "2a", 0, 0, 0.1014]], "relaxed_in": "r²SCAN+rVV10", "starting_structure": "a measured one from the Crystallography Open Database"}, "values": {"mean_charges_e": {"Na": 0.88, "C": 0.44, "O": -1.18, "N": -1.13, "H": 0.27, "Br": -0.72}, "charges_of_unlike_sites_e": {"C1": 0.38, "C2": 0.51, "H1": 0.38, "H2": 0.37, "H3": 0.02, "H4": 0.58, "H5": 0.01}, "mean_basin_volumes_Å3": {"Na": 8.7, "C": 6.0, "O": 15.2, "N": 15.4, "H": 4.4, "Br": 36.7}}, "ground_state": {"method": "r²SCAN+rVV10", "program": "our DFT code", "energy_above_hull_meV_per_atom": 130, "magnetic_order": "none"}, "run_times": {"this_property": ["Our DFT code, r²SCAN+rVV10 single point with Bader charges (58 atoms, 96 k-points): 24 s on 16 vCPUs (AMD EPYC)."]}}